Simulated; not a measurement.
{"formula": "AgScSe2", "space_group": "P-3m1", "property": "point defect", "of": {"defect": "F on Se's site"}, "method": {"name": "HSE06 supercell at one k-point, with the atoms held where r²SCAN left them after a search in PBEsol, and corrected for its size", "program": "VASP 6.6.1, with our DFT code for the band gap and the permittivities, our DFT code for the step to the valence-band top, and pydefect 0.10.1 for the correction", "known_error": "Twenty donors' levels were 0.13 eV from measured ones on average, but the eight deeper than 0.1 eV were 0.3 off and the worst 1.2. Any check of this hybrid's levels against measurement, here or in the notes, used r²SCAN's step from the supercell's highest filled level to the valence-band top. None was repeated with the hybrid's own step, which is used here. That step is calculated in our DFT code, and is taken to be the same in VASP."}, "notes": ["Charges from +1 to −1 were calculated, in a supercell of 48 atoms whose images lie 10.2 Å apart. There, at one mean-value k-point, away from Γ, VASP relaxed eleven defect structures with PBEsol, and then, with r²SCAN, the best at each charge that the defect held. A relaxation stops, often at its first step in the second functional, once it is predicted to gain under 4 meV more in the first or 8 meV in the second, and that gain is counted. One that runs out of steps may have up to 50 meV left. The size correction (after Kumagai and Oba) uses a static permittivity of 16 to 27 by axis.", "Only the nearest neighbours are listed, so longer bonds may be left out.", "The remaining notes are on the crystal's structure and ground state.", "r²SCAN puts Cu's and Ag's filled d levels too high, so such a compound's gap is typically 0.6 to 1.1 eV too narrow, and can close."], "values": {"host_band_gap_eV": 1.52, "stable_charges": [1, -1], "transition_levels": [{"charges": "+1/-1", "above_valence_band_eV": 1.34, "below_conduction_band_eV": 0.18}]}, "structure": {"cell": {"a": 3.896, "c": 6.627}, "sites": [["Ag", "1a", 0, 0, 0], ["Sc", "1b", 0, 0, 0.5], ["Se", "2d", "1/3", "2/3", 0.2683]], "relaxed_in": "r²SCAN", "starting_structure": "a calculated one from the Materials Project"}, "ground_state": {"method": "r²SCAN", "program": "our DFT code", "energy_above_hull_meV_per_atom": 0, "magnetic_order": "none"}, "notes_on_the_results": {"notes": ["VASP then ran HSE06 on three of the defect's structures and on the perfect cell, with the atoms held. Those are the states that were stable in r²SCAN or might become so, and the hybrid hasn't tested any other charge. The valence-band top is the perfect cell's highest level, moved by HSE06's own step from its k-point to the true top, and the gap of 1.5 eV is HSE06's by our DFT code. The step from the perfect cell's highest filled level to the valence-band top is 0.46 eV, by two HSE06 runs in our DFT code on r²SCAN's structures: the perfect supercell at its one k-point, and the crystal's own cell on a k-mesh. Having only one k-point shifts that level, usually downwards through the exact exchange, and counting the step from it cancels that error.", "As the Fermi level rises through the gap, the defect's charge goes from +1 to −1. (+1/−1) lies 1.34 eV above the valence-band top and 0.18 eV below the conduction-band bottom. It takes more than one electron at once (negative U), and there the charge 0 lies 0.16 eV higher by a hydrogen-like estimate.", "Counting from the valence-band top, the study from r²SCAN's energies, in the same gap, has (+1/−1) at 1.15 eV.", "At a charge of +1, it has 3 Sc at 2.25 to 2.28 Å, where Se had 3 Sc at 2.72 Å and 3 Ag at 2.87 Å (of which 3 Ag are now 3.67 Å away), and lies 0.9 Å off the site. At a charge of −1, it has 3 Sc at 2.21 Å, where Se had 3 Sc at 2.72 Å and 3 Ag at 2.87 Å (of which 3 Ag are now 3.14 Å away), and lies 1.3 Å off the site, and 3 Ag atoms have moved 0.8 Å towards the defect's site."]}, "run_times": {"this_property": ["Our DFT code, r²SCAN single point (4 atoms, 144 k-points): 5 s on 4 vCPUs (AMD EPYC).", "Our DFT code, HSE06 single point with band energies (4 atoms, 196 k-points, bands at 3 k-points): 34 s on 16 vCPUs (AMD EPYC).", "Our DFT code, r²SCAN single point with band energies (4 atoms, 243 k-points, bands at 4 k-points): 5 s on 4 vCPUs (AMD EPYC).", "Our DFT code, r²SCAN DFPT Γ-point phonons, permittivity and Born charges with their ground state (4 atoms, 196 k-points, 405-point k-mesh for the density and further k-points of its own for the field's response): 72 s on 4 vCPUs (AMD EPYC).", "pydefect, finite-size charge corrections, 12 runs: 2 to 3 s each on 4 vCPUs (AMD EPYC), summing to 28 s.", "Our DFT code, HSE06 single point of the perfect supercell for the step to the valence-band top (48 atoms, 1 k-point): 43 s on 16 vCPUs (Intel Xeon).", "Our DFT code, HSE06 single point with band edges for the step to the valence-band top (4 atoms, 256 k-points): 13 s on 16 vCPUs (Intel Xeon).", "Its runs, timed or not, include those on the perfect crystal, and the semilocal search for the defect's structures."]}}